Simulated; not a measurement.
{"formula": "CH10AlFN2O6P2", "space_group": "Cmcm", "property": "point defect", "of": {"defect": "V on Al's site"}, "method": {"name": "r²SCAN+rVV10 supercell at one k-point, searched from several starting structures in PBEsol, corrected for its size, and set against HSE06's band edges", "program": "VASP 6.6.1, with our DFT code for the band edges and the permittivity, and pydefect 0.10.1 for the correction", "known_error": "Twenty-nine levels of Ti to Cu, nearly all in tetrahedral semiconductors, were 0.2 eV from measured ones on average, but both in gaps of over 3.5 eV were 0.8 too high; formation energies were 0.5 eV off for Schottky and Frenkel pairs, nearly all in halides, and a like calculation of neutral oxygen vacancies was 0.8 eV off."}, "notes": ["Charges from +2 to −4 were calculated, in a supercell of 92 atoms whose images lie 9.1 Å apart. There, at one mean-value k-point, away from Γ, VASP relaxed 36 defect structures with PBEsol, and then, with r²SCAN+rVV10, the best at each charge that the defect held. A relaxation stops, often at its first step in the second functional, once it is predicted to gain under 4 meV more in the first or 8 meV in the second, and that gain is counted. One that runs out of steps may have up to 50 meV left. The size correction (after Kumagai and Oba) uses a static permittivity of 4.6 to 5.6 by axis.", "Only the nearest neighbours are listed, so longer bonds may be left out.", "The remaining notes are on the crystal's structure and ground state.", "The gap in r²SCAN+rVV10 is typically 20 to 30% too narrow, by our tests."], "caution": "Some of these results are doubtful; see the notes after them.", "structure": {"cell": {"a": 16.613, "b": 7.374, "c": 7}, "sites": [["N", "8g", 0.1782, 0.238, 0.25], ["H", "8f", 0, 0.5167, 0.6261], ["H", "8g", 0.1764, 0.3792, 0.25], ["H", "8g", 0.2373, 0.1919, 0.25], ["H", "16h", 0.1477, 0.1944, 0.1301], ["Al", "4a", 0, 0, 0], ["C", "4c", 0, 0.5726, 0.25], ["P", "8g", 0.0885, 0.7166, 0.25], ["O", "8g", 0.1652, 0.6086, 0.25], ["O", "16h", 0.0807, 0.1639, 0.5701], ["F", "4c", 0, 0.0935, 0.25]], "relaxed_in": "r²SCAN+rVV10", "starting_structure": "a measured one from the Crystallography Open Database"}, "values": {"stable_charges": null, "transition_levels": null, "formation_energy_with_fermi_level_at_valence_band_top_eV": null, "formation_energy_with_fermi_level_in_mid_gap_eV": null}, "ground_state": {"method": "r²SCAN+rVV10", "program": "our DFT code", "energy_above_hull_meV_per_atom": 0, "magnetic_order": "none"}, "notes_on_the_results": {"notes": ["The band edges are HSE06's, by our DFT code, 7.3 eV apart. Aligned by the mean electrostatic potential, HSE06's valence-band top lies 0.71 eV below r²SCAN+rVV10's, and its conduction-band bottom 0.45 eV above r²SCAN+rVV10's, whose gap is 6.17 eV with the supercell's settings. Unless it is said below, a deep level stays put while those edges move, so its depth changes by that edge's shift.", "The defect's levels aren't settled, since at a charge of −3 and −4 the whole cell rearranged. Started from the same rearrangement, the perfect supercell gains nothing that matters in PBEsol, so the rearrangement is the defect's own, and reaches too far for this cell.", "The study goes on without counting those runs of the defect, so none of the numbers below is settled. That leaves no calculated state at a charge of −3 and −4, though one there may be stable. It may lie far lower, so any formation energy below may be far too high, and any charge beyond those that were calculated is a guess. As the Fermi level rises through the gap, the defect's charge goes from +2 to +1, then 0, then −1. (+2/+1) lies 0.69 eV above the valence-band top and 6.65 eV below the conduction-band bottom. (+1/0) lies 2.35 eV above the valence-band top and 4.99 eV below the conduction-band bottom. (0/−1) lies 5.02 eV above the valence-band top and 2.31 eV below the conduction-band bottom.", "At a charge of +2, it has 4 O at 1.84 Å and 2 F at 1.87 Å, where Al had 4 O at 1.87 Å and 2 F at 1.88 Å. At a charge of +1, with one unpaired electron and 89% of the atoms' spin on one V, it has 4 O at 1.86 to 1.94 Å and 2 F at 1.93 Å, where Al had 4 O at 1.87 Å and 2 F at 1.88 Å. At a charge of 0, with two unpaired electrons and 97% of the atoms' spin on one V, it has 4 O at 1.98 Å and 2 F at 2.00 Å, where Al had 4 O at 1.87 Å and 2 F at 1.88 Å. At a charge of −1, with three unpaired electrons and 98% of the atoms' spin on one V, it has 2 F at 2.08 Å and 4 O at 2.09 to 2.12 Å, where Al had 4 O at 1.87 Å and 2 F at 1.88 Å.", "Formation energy, not settled: 0.58 eV with the Fermi level in mid-gap (−2.45 eV at the valence-band top and −1.73 eV at the conduction-band bottom), with chemical potentials, counted from the elements at 0 K, of −2.75 eV for V and −4.27 eV for Al, in equilibrium with elemental C, N₂ gas at 1000 K and 1 bar, elemental P, solid NH₄AlF₄ from the Materials Project, solid AlF₃ from the Materials Project, solid AlP₃O₉ from the Materials Project and solid NH₄VP₂O₇ from the Materials Project. By these energies the crystal can't form from F₂, H₂, N₂ and O₂ at 1000 K and 1 bar (−1.09 eV for F, −0.71 eV for H, −1.03 eV for N and −1.10 eV for O), so the growth that needs the least of those gases is taken, whether or not it is the best. Where the energy is below zero, the defect would form until it had moved the Fermi level.", "At a charge of +1 the defect can capture an electron from the conduction-band bottom, which frees 4.99 eV. Its luminescence isn't settled, since its levels aren't, so these numbers are only for information. The atoms then move, by 1.5 amu^½ Å in mass-weighted distance, and give 1.06 eV to phonons, so the emission peaks at 3.93 eV. Of that relaxation, 0.44 eV is the correction for the cell's size, mostly for the ions' polarisation beyond it. The motion and its forces are only those within the cell. By the forces that set off that motion, the phonons' mean energy is 107 meV, and so the Huang–Rhys factor is 9.9. That makes the band 0.79 eV wide at half its height in the cold, and 0.81 eV at 300 K. The two states' parabolas cross 3.6 eV up, which is the classical barrier to capture without light. Any error in HSE06's gap passes into these energies.", "At a charge of −1 and −4 at least one starting structure didn't settle, or rearranged the whole cell, and is left out. Where V has a partly filled d or f shell, its levels are less sure, since r²SCAN misplaces such a shell.", "These further numbers aren't settled. States at a charge of −3 and −4 aren't counted, since the whole cell rearranged. If they are counted, then by r²SCAN+rVV10's own states, at +2, +1, 0, −1, −2, −3 and −4, (−1/−3) lies 0.08 eV below the conduction-band bottom, and the uncounted state at a charge of −4 misses being stable by 1.06 eV."]}, "run_times": {"this_property": ["Our DFT code, r²SCAN single point (46 atoms, 24 k-points): 11 s on 4 vCPUs (AMD EPYC).", "Our DFT code, r²SCAN single point (46 atoms, 90 k-points): 11 s on 16 vCPUs (AMD EPYC).", "Our DFT code, r²SCAN single point with band energies, 2 runs (46 atoms, 24 k-points): 8 s (bands at 18 k-points) and 11 s (bands at 33 k-points) on 16 vCPUs (AMD EPYC).", "Our DFT code, HSE06 single point with band energies (46 atoms, 3×3×3 k-mesh, bands at 2 k-points): 2.1 min on 16 vCPUs (AMD EPYC).", "Our DFT code, r²SCAN single point with band energies (46 atoms, 48 k-points, bands at 4 k-points): 8 s on 16 vCPUs (AMD EPYC).", "Our DFT code, r²SCAN DFPT Γ-point phonons, permittivity and Born charges with their ground state (46 atoms, 24 k-points, further k-points of its own for the field's response): 65 s on 16 vCPUs (AMD EPYC).", "pydefect, finite-size charge corrections, 46 runs: 1 to 4 s each on 4 vCPUs, summing to 1.9 min.", "Its runs, timed or not, include those on the perfect crystal, and any on an element, but not those behind its hull of competing phases."]}}